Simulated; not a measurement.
{"formula": "CrPd5Au2", "space_group": "I4/mmm", "property": "magnetic moments under pressure", "method": {"name": "r²SCAN, from cells of slightly less and more volume with the shape and atoms relaxed, at 0 K", "program": "dft", "known_error": "In our tests of r²SCAN on three strongly magnetic metals, the net moment's fall with pressure was within 12% of the measured one in two of them, but three times too small in YFe₂, and in 29 crystals whose d ln m/d ln V was 1 or more, another meta-GGA found no magnetic order in half, and typically differed by a factor of two in the rest."}, "notes": ["The values leave out spin–orbit coupling.", "The remaining notes are on the crystal's structure and ground state.", "r²SCAN puts the magnetic metals Cr, Fe and Co too low in energy beside many of their compounds, so one that has been made can seem unstable, most of all where that element is among its competing phases.", "r²SCAN can give a metal moments that are too large, or that the real one lacks, and can choose the wrong order."], "structure": {"cell": {"a": 5.631, "c": 7.829}, "sites": [["Cr", "2a", 0, 0, 0], ["Pd", "2b", 0, 0, 0.5], ["Pd", "8f", 0.25, 0.25, 0.25], ["Au", "4c", 0, 0.5, 0]], "relaxed_in": "r²SCAN", "starting_structure": "a calculated one from the Alexandria database"}, "values": {"log_moment_slope_with_log_volume": 0.44, "hydrostatic_bulk_modulus_GPa": 168}, "ground_state": {"method": "r²SCAN", "program": "dft", "energy_above_hull_meV_per_atom": 11, "magnetic_order": "ferromagnetic"}, "notes_on_the_results": {"notes": ["With 2% less and more volume (steps of 0.02 in ln V), and the shape and atoms relaxed, in the same magnetic order, the pressure changes by +3.54 and −3.17 GPa, which is a bulk modulus of 168 GPa. Each 1% of volume changes a by 0.35% and c by 0.30%.", "The integral of the spin density's size, which is 0.55 μB per atom, changes by −0.88% when squeezed and by +0.89% when stretched, so d ln m/d ln V is 0.44. The net moment changes by −0.005 and +0.004 μB per formula unit."]}, "run_times": {"this_property": ["r²SCAN relaxation in a fixed cell, 7 runs (8 atoms, 9×9×9 k-mesh, spin-polarised, 1 step): 10 to 19 s each on 16 vCPUs, summing to 86 s."]}}